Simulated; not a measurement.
{"formula": "CsTiSnBr6", "space_group": "C2", "property": "Mössbauer parameters", "of": {"nucleus": "119Sn"}, "method": {"name": "r²SCAN+rVV10", "program": "dft", "known_error": "In our tests its isomer shifts missed 27 measured ones by 0.12 mm/s on average, and its splittings were typically a quarter off, and too large for tin(II)."}, "notes": ["The parameters are for atoms at rest. Velocities are for the γ ray of 23.87 keV. They are calculated without the U, on the structure and in the magnetic order that r²SCAN+U+rVV10 gave. The splitting has the sign of eQVzz, for the excited level's tabulated quadrupole moment Q of −132 mb (Stone, IAEA, INDC(NDS)-0833, 2021).", "The hyperfine field rests on the calculated magnetic order, leaves out its orbital and dipolar parts, and isn't given as a value. At Sb in Pd₂MnSb it was 15% too large (Phys. Rev. C 13, OSTI 7362589).", "The isomer shift is against CaSnO₃ or SnO₂, from the density at the nucleus by a straight line that is fitted to the measured shifts of 27 sites. How well it ranks similar crystals hasn't been tested.", "Spin–orbit coupling is left out, which can move the gradients at and beside Sn. In our tests it moved some heavy elements' by next to nothing, and Bi's in Bi₂Se₃ by over half.", "The gradients are those of the magnetic state, whose order, uneven filling of the orbitals or slight distortion can give a site a gradient or an asymmetry that the structure's symmetry forbids.", "Where the asymmetry is near 1, the signs and Vzz's axis say little.", "The remaining notes are on the crystal's structure and ground state.", "In our tests on five chlorides and bromides, the gap in r²SCAN with a U was up to 1.5 eV too narrow.", "r²SCAN+U+rVV10 can choose the wrong magnetic order, or give one to a crystal that really has none.", "A U can give moments to a compound with one d electron that really has none, as it does the metal SrVO₃, and VO₂, whose ions really pair.", "With a U, an order of the d orbitals can distort a crystal far more than it really does."], "caution": "The crystal's structure or ground state is in some doubt; see the notes after the results.", "structure": {"cell": {"a": 7.874, "b": 11.616, "c": 7.438, "beta": 93.09}, "sites": [["Cs", "2a", 0, 0, 0], ["Ti", "2b", 0, 0.3382, 0.5], ["Sn", "2b", 0, 0.6926, 0.5], ["Br", "4c", 0.1456, 0.5048, 0.6923], ["Br", "4c", 0.1854, 0.1917, 0.6979], ["Br", "4c", 0.2246, 0.3291, 0.265]], "relaxed_in": "r²SCAN+U+rVV10 (U = 1.4 eV on Ti)", "starting_structure": "a calculated one from the Alexandria database"}, "values": {"sites": {"Sn": {"isomer_shift_mm_per_s": 4.0, "quadrupole_splitting_mm_per_s": 0.41, "Vzz_1e21_V_per_m2": -4.44, "asymmetry": 0.88, "Vzz_axis": "along b", "contact_hyperfine_field_T": null}}}, "ground_state": {"method": "r²SCAN+U+rVV10", "program": "dft", "energy_above_hull_meV_per_atom": 66, "magnetic_order": "ferromagnetic", "kind_of_order_is_decided_in_this_method": false}, "notes_on_the_results": {"notes": ["At Sn the calculation gives a contact hyperfine field of −11.3 T, counted as positive along the crystal's net spin moment.", "By Löwdin's projections, Sn's valence shell holds 1.93 s and 1.48 p electrons, of which the p orbital along the axis of Vzz holds 0.51 electrons, and the two across it 0.48 each on average. These counts move charge from anions to cations, so they compare only between sites with like neighbours, and to about 0.03 electron. In our tests an imbalance of under 0.2 electron followed the gradient poorly. In a few test crystals an s electron was worth about +3.6 mm/s of shift, and a p electron −0.4.", "The remaining notes are on the crystal's structure and ground state.", "The crystal's relaxation moved far from the starting structure.", "The crystal's relaxation began in space group P312 with 9 atoms in the primitive cell, and didn't keep that symmetry.", "The magnetic order is undecided, since the lowest states are too close to rank with confidence. The spins lie 7.0 Å or more apart and hardly couple, so they would be paramagnetic at all but the lowest temperatures.", "The electrons with a U may settle in several states, and this is the lowest that a search found in this cell."]}, "run_times": {"this_property": ["r²SCAN+rVV10 single point (9 atoms, 30 k-points, spin-polarised): 64 s on 4 vCPUs (Intel Xeon).", "r²SCAN+rVV10 single point, 2 runs (9 atoms, 128 k-points, spin-polarised): 21 to 23 s each on 16 vCPUs (AMD EPYC).", "r²SCAN+rVV10 single point with electric field gradients (9 atoms, 128 k-points, spin-polarised): 44 s on 16 vCPUs (Intel Xeon).", "Together these used 28 vCPU-minutes."]}}